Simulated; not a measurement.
{"formula": "LiZn2GaSe4", "space_group": "I-42m", "property": "effective masses", "method": {"name": "r²SCAN without spin–orbit coupling or phonons, as the bare bands' conductivity masses, averaged over each edge's carriers at 300 K", "program": "The DFT code and BoltzTraP2 26.3.1", "known_error": "In our tests against HSE06 with spin–orbit coupling, r²SCAN's mean masses were 8% off for the electrons of 12 semiconductors and 13% off for the holes of nine, which were mostly too light."}, "notes": ["A carrier's mass is the harmonic mean over directions.", "The distance to the next band is the least at one k-point, among the states within 0.1 eV of the edge.", "The remaining notes are on the crystal's structure and ground state.", "The gap in r²SCAN is typically 20 to 30% too narrow, by our tests."], "values": {"electron_mass_mₑ": 0.19, "electron_density_of_states_mass_mₑ": 0.18, "effective_density_of_conduction_states_at_300_K_per_cm3": 1.9e+18, "conduction_bottom_at": "Γ", "distance_to_the_next_conduction_band_eV": 1.1, "hole_mass_mₑ": 0.75, "hole_masses_by_direction_mₑ": {"in the ab plane": 0.77, "along c": 0.7}, "hole_density_of_states_mass_mₑ": 0.98, "effective_density_of_valence_states_at_300_K_per_cm3": 2.4e+19, "valence_top_at": "Γ", "distance_to_the_next_valence_band_eV": 0.0}, "structure": {"cell": {"a": 5.735, "c": 11.144}, "sites": [["Li", "2a", 0, 0, 0], ["Zn", "4d", 0, 0.5, 0.25], ["Ga", "2b", 0, 0, 0.5], ["Se", "8i", 0.243, 0.243, 0.3749]], "relaxed_in": "r²SCAN", "starting_structure": "a calculated one, made by putting other elements into a structure from the Materials Project or the Crystallography Open Database and relaxing it with the learned potential PET-OMat"}, "ground_state": {"method": "r²SCAN", "program": "dft", "energy_above_hull_meV_per_atom": 2, "magnetic_order": "none"}, "run_times": {"this_property": ["r²SCAN single point with band energies, 2 runs (8 atoms, 75 k-points): 11 s (bands at 38 k-points) and 51 s (bands at 144 k-points) on 4 vCPUs.", "r²SCAN single point with band energies, 4 runs (8 atoms, 75 k-points): from 7 s (bands at 251 k-points) to 22 s (bands at 320 k-points) on 16 vCPUs, summing to 62 s.", "BoltzTraP2, band interpolation and Boltzmann transport (8 atoms, 4 bands, 629 irreducible k-points): 15 s on 4 vCPUs (AMD EPYC).", "Together these used 22 vCPU-minutes."]}}